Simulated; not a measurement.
{"formula": "Li3Ag3P2S8", "space_group": "P1", "property": "electric field gradients and quadrupole couplings", "method": {"name": "r²SCAN", "program": "dft", "known_error": "In our tests on 74 crystals, 83 quadrupole couplings of various elements lay typically 10% from the measured ones, and within 25% four times in five, though small ones can be far off."}, "notes": ["The gradients are for atoms at rest. Vzz is the tensor's principal value of largest size. A coupling is the size of eQVzz/h, for the isotope's tabulated quadrupole moment Q (Stone, IAEA, INDC(NDS)-0833, 2021). A site's number counts its element's sites in the structure's order.", "The remaining notes are on the crystal's structure and ground state.", "r²SCAN puts Cu's and Ag's filled d levels too high, so such a compound's gap is typically 0.6 to 1.1 eV too narrow, and can close."], "caution": "Some of these results are doubtful; see the notes after them.", "values": {"sites": {"Li1": {"Vzz_1e21_V_per_m2": 0.06, "asymmetry": 0.67, "Vzz_axis": "at 45° to its shortest bond (to S)", "isotope": "7Li", "quadrupole_coupling_size_MHz": 0.058, "highest_NQR_line_MHz": 0.031}, "Li2": {"Vzz_1e21_V_per_m2": 0.061, "asymmetry": 0.56, "Vzz_axis": "at 39° to its shortest bond (to S)", "isotope": "7Li", "quadrupole_coupling_size_MHz": 0.059, "highest_NQR_line_MHz": 0.031}, "Li3": {"Vzz_1e21_V_per_m2": 0.067, "asymmetry": 0.64, "Vzz_axis": "at 33° to its shortest bond (to S)", "isotope": "7Li", "quadrupole_coupling_size_MHz": 0.065, "highest_NQR_line_MHz": 0.035}, "Ag1": {"Vzz_1e21_V_per_m2": 3.43, "asymmetry": 0.41}, "Ag2": {"Vzz_1e21_V_per_m2": 4.81, "asymmetry": 0.72}, "Ag3": {"Vzz_1e21_V_per_m2": 3.49, "asymmetry": 0.38}, "P1": {"Vzz_1e21_V_per_m2": -0.091, "asymmetry": 0.96}, "P2": {"Vzz_1e21_V_per_m2": 0.28, "asymmetry": 0.2}, "S1": {"Vzz_1e21_V_per_m2": 19.4, "asymmetry": 0.13, "isotope": "33S", "quadrupole_coupling_size_MHz": 32.6, "highest_NQR_line_MHz": 16.3}, "S2": {"Vzz_1e21_V_per_m2": 18.3, "asymmetry": 0.2, "isotope": "33S", "quadrupole_coupling_size_MHz": 30.7, "highest_NQR_line_MHz": 15.5}, "S3": {"Vzz_1e21_V_per_m2": 19.0, "asymmetry": 0.24, "isotope": "33S", "quadrupole_coupling_size_MHz": 32.0, "highest_NQR_line_MHz": 16.1}, "S4": {"Vzz_1e21_V_per_m2": 18.5, "asymmetry": 0.31, "isotope": "33S", "quadrupole_coupling_size_MHz": 31.1, "highest_NQR_line_MHz": 15.8}, "S5": {"Vzz_1e21_V_per_m2": 19.6, "asymmetry": 0.27, "isotope": "33S", "quadrupole_coupling_size_MHz": 32.9, "highest_NQR_line_MHz": 16.6}, "S6": {"Vzz_1e21_V_per_m2": 19.0, "asymmetry": 0.26, "isotope": "33S", "quadrupole_coupling_size_MHz": 31.8, "highest_NQR_line_MHz": 16.1}, "S7": {"Vzz_1e21_V_per_m2": 19.4, "asymmetry": 0.28, "isotope": "33S", "quadrupole_coupling_size_MHz": 32.6, "highest_NQR_line_MHz": 16.5}, "S8": {"Vzz_1e21_V_per_m2": 18.3, "asymmetry": 0.09, "isotope": "33S", "quadrupole_coupling_size_MHz": 30.8, "highest_NQR_line_MHz": 15.4}}}, "structure": {"cell": {"a": 6.412, "b": 6.635, "c": 7.706, "alpha": 89.82, "beta": 89.88, "gamma": 89.76}, "sites": [["Li", "1a", 0, 0, 0], ["Li", "1a", 0.0028, 0.9939, 0.4897], ["Li", "1a", 0.5059, 0.6223, 0.5012], ["Ag", "1a", 0.5, 0.1545, 0.2443], ["Ag", "1a", 0.5162, 0.6159, 0.9873], ["Ag", "1a", 0.989, 0.4504, 0.7387], ["P", "1a", -0.0012, 0.4931, 0.247], ["P", "1a", 0.4929, 0.1185, 0.7418], ["S", "1a", 0.3178, 0.5007, 0.2548], ["S", "1a", 0.3797, 0.9804, 0.9618], ["S", "1a", 0.3827, 0.9696, 0.527], ["S", "1a", 0.3876, 0.4108, 0.735], ["S", "1a", 0.8131, 0.1043, 0.7438], ["S", "1a", 0.882, 0.6424, 0.4602], ["S", "1a", 0.8946, 0.2008, 0.246], ["S", "1a", 0.9026, 0.6414, 0.0253]], "relaxed_in": "r²SCAN", "starting_structure": "a guess, made by putting other elements into another crystal's structure, and relaxing or resizing it with learned potentials"}, "ground_state": {"method": "r²SCAN", "program": "dft", "energy_above_hull_meV_per_atom": 1, "magnetic_order": "none"}, "notes_on_the_results": {"notes": ["Where the asymmetry is near 1, Vzz's sign and axis say little."]}, "run_times": {"this_property": ["r²SCAN single point with electric field gradients (16 atoms, 108 k-points): 21 s on 16 vCPUs (Intel Xeon)."]}}